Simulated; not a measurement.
{"formula": "LiCrAl6", "space_group": "P4/mmm", "property": "relaxed structure and formation energy", "method": {"name": "r²SCAN", "program": "dft", "known_error": "On magnetic metals in our tests, it missed measured formation enthalpies by 0.08 eV per atom and volumes by 2% on average. Its competing phases and elements may have used any of our builds. Put on one zero, their energies agreed within 0.13 meV per atom in nine of ten, but about one magnetic run in fifty ended in another state."}, "notes": ["A learned potential took the relaxation's first steps, and DFT finished it. No distortion of lower symmetry was looked for, except any that an order of spins or orbitals brings, so the crystal may be unstable against one.", "The hull is built from a list of measured and predicted phases of these elements, in the same method. Most of those were relaxed by a learned potential and then loosely by DFT, which in a few left the potential's cell as it was.", "In our tests the cohesive energies of 22 transition metals missed by 0.4 eV per atom on average, and a compound carries its elements' errors in proportion.", "The states at the Fermi level are averaged over about 0.1 eV.", "A label such as Al1 counts that element's sites, in the structure's order.", "The formation energy is relative to bcc Li, antiferromagnetic bcc Cr and fcc Al.", "Our list of phases has no other structure of this formula, so none was compared.", "r²SCAN puts the magnetic metals Cr, Fe and Co too low in energy beside many of their compounds, so one that has been made can seem unstable, most of all where that element is among its competing phases. In our tests, the formation energies of CoSb, Co₂P, Zr₂Co, HfCo₂, FeGe, FeSi and Cr₃Si lay about 0.1 to 0.2 eV per atom above measured ones, but those of Pt's alloys with Cr or Fe (CrPt₃, FePt, FePt₃ and Fe₃Pt) lay about as far below.", "A non-collinear magnetic order, of which none was calculated, may be lower.", "r²SCAN can give a metal moments that are too large, or that the real one lacks, and can choose the wrong order."], "values": {"formation_energy_eV_per_atom": -0.139, "energy_above_hull_meV_per_atom": 10, "cohesive_energy_eV_per_atom": 3.47, "band_gap_eV": 0.0, "states_at_fermi_level_per_eV_per_atom": 0.22, "unenhanced_sommerfeld_coefficient_mJ_per_K2_per_mol_of_atoms": 0.52, "density_g_per_cm3": 3.01, "volume_Å3_per_atom": 15.23, "magnetic_order": "antiferromagnetic", "kind_of_order_is_decided_in_this_method": true, "net_moment_μB_per_formula_unit": 0.0, "dimensions_of_bonding": 3, "is_polar": false, "nearest_neighbours_Å": {"Cr–Al": 2.76, "Al–Al": 2.77, "Li–Al": 2.79}, "neighbours": {"Li": "12 Al (8 at 2.79 and 4 at 2.80 Å) [cuboctahedron]", "Cr": "12 Al (8 at 2.76 and 4 at 2.80 Å) [cuboctahedron]", "Al1": "8 Al at 2.77 Å, 2 Li at 2.80 Å and 2 Cr at 2.80 Å [cuboctahedron]", "Al2": "2 Cr at 2.76 Å, 8 Al (4 at 2.77, 2 at 2.78 and 2 at 2.82 Å) and 2 Li at 2.79 Å [cuboctahedron]"}, "shortest_distances_of_other_pairs_Å": {"Li–Li": 3.89, "Cr–Cr": 3.89, "Li–Cr": 3.96}, "lowest_mixture_of_other_formulas": [{"formula": "CrAl3", "space_group": "I4/mmm", "share_of_atoms": 0.5, "formation_energy_eV_per_atom": -0.201, "structure_is_from": "the Materials Project"}, {"formula": "LiAl", "space_group": "Fd-3m", "share_of_atoms": 0.25, "formation_energy_eV_per_atom": -0.193, "structure_is_from": "the Materials Project"}, {"formula": "Al", "share_of_atoms": 0.25}], "energy_above_that_mixture_meV_per_atom": 10}, "structure": {"cell": {"a": 5.598, "c": 3.888}, "sites": [["Li", "1a", 0, 0, 0], ["Cr", "1c", 0.5, 0.5, 0], ["Al", "2f", 0, 0.5, 0], ["Al", "4k", 0.2521, 0.2521, 0.5]], "relaxed_in": "r²SCAN", "before_relaxation": {"source": "a calculated one from the Alexandria database", "space_group": "P4/mmm", "cell": {"a": 5.565, "c": 3.921}, "sites": [["Li", "1a", 0, 0, 0], ["Cr", "1c", 0.5, 0.5, 0], ["Al", "2f", 0, 0.5, 0], ["Al", "4k", 0.2539, 0.2539, 0.5]]}}, "notes_on_the_results": {"notes": ["The relaxed crystal is itself among the listed phases, one from Alexandria.", "Its electrons could fill whole bands, but these overlap the next by at least 1.18 eV."]}, "run_times": {"relaxation_and_ground_state": ["The learned potential PET-OMat, first guess at the structure, which DFT may not use (8 atoms): 14 s on 4 vCPUs (AMD EPYC).", "r²SCAN single point, 9 runs: from 6 s (8 atoms, 350 k-points, light settings) to 18 s (8 atoms, 784 k-points, spin-polarised) on 4 vCPUs (Intel Xeon), summing to 98 s.", "r²SCAN single point, 3 runs (16 atoms, spin-polarised): from 7 s (392 k-points) to 15 s (192 k-points, light settings) on 16 vCPUs (Intel Xeon), summing to 30 s.", "r²SCAN relaxation, 2 runs (spin-polarised): 5 s (8 atoms, 300 k-points, 5 steps) and 12 s (16 atoms, 150 k-points, 6 steps) on 16 vCPUs (Intel Xeon).", "r²SCAN single point with band energies (16 atoms, 392 k-points, bands at 100 k-points, spin-polarised): 10 s on 16 vCPUs (Intel Xeon).", "Together these used 23 vCPU-minutes."]}}